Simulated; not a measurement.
{"formula": "Sr2MgSbAs", "space_group": "Cmc2_1", "property": "second-order optical susceptibility", "method": {"name": "r²SCAN perturbation theory to third order, for the electrons at low frequency with the ions held, on the structure from r²SCAN+rVV10", "program": "The DFT code, with our own scripts for the figures over directions", "known_error": "In our tests on CdTe, ZnGeP₂, GaAs and ZnO, whose gaps in r²SCAN are under 1.5 eV, the largest entries were 1.2, 1.2, 1.35 and 3.2 times those measured with infrared light (ZnO's by Zu et al., arXiv:2304.14532), and a smaller entry was far rougher."}, "notes": ["The response has local fields but no excitons, and keeps r²SCAN's own gap, which is about 1.3 eV on its k-mesh, though a mesh can miss the band edges.", "d is half of χ⁽²⁾, in Voigt's notation with x, y and z along a, b and c. Symmetry, and Kleinman's at low frequency, gives the entries that aren't listed, and all change sign in the inverted crystal.", "A powder's d is Kurtz and Perry's root mean square over orientations, which ignores phase matching. The largest d is a size, without its sign.", "The values leave out spin–orbit coupling.", "The remaining notes are on the crystal's structure and ground state.", "The gap in r²SCAN+rVV10 is typically 20 to 30% too narrow, by our tests."], "values": {"powder_d_pm_per_V": 4.63, "largest_d_with_pump_and_harmonic_polarised_alike_pm_per_V": 8.03, "light_polarised_for_that_d": "at θ = 51° from z and φ = 90° from x", "d_pm_per_V": {"d32": -6.45, "d31": 3.1, "d33": -2.71}, "refractive_indices_for_light_polarised": {"along a": 2.843, "along b": 2.792, "along c": 2.842}, "miller_ratio_pm_per_V": 0.014}, "structure": {"cell": {"a": 4.555, "b": 17.025, "c": 8.041}, "sites": [["Sr", "4a", 0, 0.0393, 0], ["Sr", "4a", 0, 0.2129, 0.3603], ["Mg", "4a", 0, 0.403, 0.1572], ["Sb", "4a", 0, 0.4332, 0.7966], ["As", "4a", 0, 0.1697, 0.7377]], "relaxed_in": "r²SCAN+rVV10", "starting_structure": "a calculated one from the Open Quantum Materials Database"}, "ground_state": {"method": "r²SCAN+rVV10", "program": "dft", "energy_above_hull_meV_per_atom": 5, "magnetic_order": "none"}, "notes_on_the_results": {"notes": ["Miller's ratio is the powder's d over the cube of the mean linear susceptibility. The run bounds its own numerical error at 0.09 pm/V in an entry of d."]}, "run_times": {"this_property": ["r²SCAN DFPT Raman tensors and χ⁽²⁾ with their ground state (10 atoms, 75 k-points, 1,183-point k-mesh for the density and further k-points of its own for the field's response): 8.5 min on 16 vCPUs (AMD EPYC)."]}}